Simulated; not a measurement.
{"formula": "Mg2Ni2Zn", "space_group": "Immm", "property": "orbital make-up of the electronic states", "method": {"name": "r²SCAN, with Löwdin's projections of the states", "program": "our DFT code", "known_error": "In our tests on 61 crystals, our DFT code and VASP agreed within 0.05 eV on a centre and 1 point on a share nine times in ten, but another choice of orbitals often changes a share by 10 to 60% of itself, and typically moves a centre by 0.1 eV, or by 0.3 for an early metal's d and 0.7 for a metal's p."}, "notes": ["Our DFT code projects the states on free atoms' orbitals, made orthogonal by Löwdin's method, and our own script averages over energy, so counts and shares are approximate.", "A shell's centre is the mean energy of the middle 80% of its filled states, over all its element's atoms, and its marks are the means around their 10% and 90% points. Its count includes its share of the bonds, so a formally empty shell has one too.", "In our tests against measurement (in arXiv:1505.05245 and arXiv:2007.11150), r²SCAN put the d states of Zn and Cd 1.6 to 3.2 eV too high.", "Energies are from the Fermi level, and states are counted down to −12 eV, or −17 for Zn 3d. A shell may have gaps between its marks, so its centre is a mean and needn't be a level. Weight in a distant band can pull a mark far out, and the centre too.", "Densities of states are of both spins, and are converged to about 5%, except beside narrow peaks and in dips. Those at the Fermi level are averaged over about 0.1 eV, so beside a steep edge they take in its tail."], "caution": "Some of these results are doubtful; see the notes after them.", "values": {"filled_shells": {"Ni 3d": {"electrons_per_atom": 9.1, "centre_eV": -1.63, "lower_mark_eV": -2.7, "upper_mark_eV": -0.8}, "Zn 3d": {"electrons_per_atom": 10.0, "centre_eV": -7.28, "lower_mark_eV": -7.4, "upper_mark_eV": -7.1}}, "states_at_the_fermi_level_per_eV_per_atom": 0.43, "mean_states_per_eV_per_atom_in_ranges_from_the_fermi_level": {"−1.5 to 0 eV": 1.38, "−0.3 to 0 eV": 0.45, "0 to 0.3 eV": 0.36, "0 to 1.5 eV": 0.37}, "shares_at_the_fermi_level_percent": {"Ni 3d": 44, "Zn 3d": 1, "the rest": 56}, "states_at_the_fermi_level_per_eV_per_atom_of_its_element": {"Ni 3d": 0.47, "Zn 3d": 0.012}}, "structure": {"cell": {"a": 3.851, "b": 5.132, "c": 7.52}, "sites": [["Mg", "4i", 0, 0, 0.2997], ["Ni", "4g", 0, 0.272, 0], ["Zn", "2b", 0, 0.5, 0.5]], "relaxed_in": "r²SCAN", "starting_structure": "a calculated one from the Alexandria database"}, "ground_state": {"method": "r²SCAN", "program": "our DFT code", "energy_above_hull_meV_per_atom": 54, "magnetic_order": "none"}, "notes_on_the_results": {"notes": ["Within 1.5 eV of the Fermi level the density of states, per eV and atom and averaged over about 0.1 eV, is highest (3.13) at −1.30 eV. It stays above half of that from −1.83 to −1.07 eV, which reaches beyond those 1.5 eV. Within 1.5 eV of the Fermi level it is lowest (0.27) at the upper end of that range.", "The rest of the states lies in shells that aren't named, such as most elements' outer s, or in no orbital, as between the atoms. At the Fermi level it is so large that the named shells are a poor description. Most metals' empty p shells aren't projected on, so their neighbours' counts and shares take in part of that weight."]}, "run_times": {"this_property": ["Our DFT code, r²SCAN single point with density of states (5 atoms, 12×12×12 k-mesh, 21×21×21 k-mesh for the density of states): 24 s on 16 vCPUs (AMD EPYC)."]}}